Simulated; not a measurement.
{"film": "amorphous In–Ga–Zn oxide (In:Ga:Zn = 3:1:1)", "defect": "one H in an oxygen vacancy", "method": "Plane-wave PAW DFT in VASP 6.6.1, with the potentials In_d, Ga_d_GW, Zn, O and H, at 450 eV, in a periodic amorphous cell of about 72 metal atoms, made self-consistent at the one k-point (¼, ¼, ¼). Each run begins with a rough one in PBEsol, which in a charged cell gives a BRMIX warning, as it starts from neutral atoms. Every run is a single point at a structure that r²SCAN relaxed in our DFT code, in a cell that a learned potential had quenched. A defect's structure is a minimum from a search about one site. It needn't be the lowest there, nor its charge the stable one. The cell has one defect for about 100 O, and a uniform background cancels any charge. Its O are matched to the perfect film's by the least movement, which also names any vacant site, and a distance from the defect is from the nearest of that site and its H. r²SCAN and LAK are meta-GGAs, and HSE06 is a screened hybrid. A quadrupole coupling, as NMR sees it, is C_Q = eQV_zz/h, where V_zz is the largest principal value in size of the electric field gradient at the nucleus, with the atoms at rest and no spin. η is that tensor's asymmetry, from 0 to 1, and near 1 the sign of C_Q means little. Q is 2.85783 for ²H, −25.58 for ¹⁷O, 772 for ¹¹⁵In, 107 for ⁷¹Ga and 122 for ⁶⁷Zn, in mb (Pyykkö, Mol. Phys. 116, 1328, 2018), the last good to 8%. The cores are frozen, so their polarisation is left out. The atoms described are any H, any hydroxyl's O, the nearest metal to any H on metal and, where electrons are trapped, the nearby metal or pair of metals whose spheres gain most s electrons in r²SCAN. Beside an H, those must also match the metals that hold the electrons in our DFT code. If that leaves no O or no metal, the most changed one is added, which is that within 4 Å whose 1s level the defect moves most, up or down. In, Ga and Zn count as bonded to O within 2.65, 2.35 and 2.5 Å, and to H within 2.45, 2.2 and 2.25, and H to O within 1.3.", "film's_making": "The film is modelled by 8 cubic, periodic and stoichiometric cells of 168 atoms, with no surface and no hydrogen of their own. A learned potential cooled each from a melt, at 10 K/ps from 1,900 to 700 K, at no pressure. r²SCAN relaxed the cells to zero pressure, though a cube keeps a shear stress of about 1 GPa, and aged them: it put a vacancy (neutral, and +2) or a proton at each O, or a hydride beside each metal atom, relaxed, undid that and relaxed again, and kept any form that was over 0.04 eV lower with no O–O or metal–metal bond. A wider search can still find lower ones. A sputtered or ALD film isn't made so, and its structure may differ.", "known_errors": "Against PySCF's r²SCAN with all electrons in 11 small molecules, the gradients at In, Ga and Zn were on average 10 to 12% too small with the usual potentials, and 2 to 4% with semicore ones, which free the next s and p shells. With either they were about 4% too small at O, and 3% too large at H. In four cells of amorphous InGaZnO₄, semicore potentials raised In's by 10%, Ga's by 9% and Zn's by 4%. No value here is corrected for that. In five defects' cells with the usual potentials, a cutoff of 600 eV or four k-points moved an element's in r²SCAN by under 1% on average. No larger cell was tried, and no second code has repeated a film.", "lab_check": "Against seven measured couplings of Zn, Ga and O in crystalline oxides and hydroxides, r²SCAN's median miss was 20%, which misses our bar of 15%, LAK's 20% and HSE06's 18%. r²SCAN's were 20 to 26% too small at three Ga, 43% at the one Zn, and up to 17% too large at three O. With semicore potentials, which we tried afterwards, its median miss was 18%. We found none at In or H, or in a film.", "series": "Quadrupole couplings: single H atoms in oxygen vacancies in amorphous In–Ga–Zn oxide (In:Ga:Zn = 3:1:1)", "cell": {"name": "cell 2, site 160", "atoms_with_no_defect": "In42 Ga14 Zn14 O98", "side_Å": 12.91, "film's_density_g/cm³": 6.27}, "charge": "+1", "hydrogen_is": "H on metal", "metals_about_the_vacant_site_in_the_perfect_film": "In3", "atoms_within_4_Å_of_the_defect_or_described_below,_by_their_numbers_in_this_cell,_xyz_in_Å": "the vacant site: 0.86 0.26 0.07; H 167: 0.00 0.00 0.00; In 31: 0.33 -1.61 -0.76; O 113: 1.77 0.21 1.71; In 2: -0.18 0.88 1.78; In 14: 2.93 0.37 -0.12; O 137: 2.35 -1.47 -1.24; O 116: -1.15 2.37 0.61; O 112: -1.41 -2.45 0.02; O 155: -2.25 0.55 -1.65; O 111: 0.01 -0.88 -2.72; O 90: 2.35 1.19 -2.26; O 82: -1.10 -0.74 2.80; Ga 53: -0.92 0.65 -2.96; Ga 52: -1.98 -1.99 1.71; O 100: 1.70 3.63 0.54; O 123: -3.34 -0.89 0.82; Ga 45: -2.62 2.30 -0.94; In 37: -3.14 -1.63 -1.15; O 145: 4.36 0.20 1.52; In 11: 2.05 -0.55 -3.47; O 88: 4.07 2.32 -0.20; O 92: 0.29 2.23 3.32; O 166: -0.39 2.38 -3.08; O 136: 0.27 -3.56 -1.66; In 28: 3.07 0.53 3.38", "nuclei": [{"nucleus": "²H of atom 167", "is": "an H on metal", "neighbours_(and_how_many_O_each_metal_has)": "In at 1.82 Å (4 O), In at 1.99 Å (4 O); nearest O at 2.48 and 2.71 Å", "C_Q_MHz": {"r²SCAN": 0.065, "LAK": 0.067, "HSE06": 0.066}, "η": {"r²SCAN": 0.13, "LAK": 0.12, "HSE06": 0.13}}, {"nucleus": "¹⁷O of atom 113", "is": "the most changed O within 4 Å", "neighbours_(and_how_many_O_each_metal_has)": "In at 2.07 Å (4 O), In at 2.14 Å (6 O), In at 2.17 Å (6 O)", "from_the_defect_Å": 1.89, "in_the_perfect_film": "In at 2.06 Å (6 O), In at 2.15 Å (5 O), In at 2.19 Å (5 O)", "moved_from_there_Å": 1.35, "in_the_perfect_film_in_r²SCAN": {"C_Q_MHz": 5.33, "η": 0.8}, "C_Q_MHz": {"r²SCAN": 4.48, "LAK": 3.99, "HSE06": 4.82}, "η": {"r²SCAN": 0.65, "LAK": 0.78, "HSE06": 0.59}}, {"nucleus": "¹¹⁵In of atom 31", "is": "the nearest metal to an H on metal", "neighbours": "O at 2.08, 2.08, 2.12 and 2.14 Å; H at 1.82 Å; nearest metal Zn at 3.28 Å", "from_the_defect_Å": 1.82, "in_the_perfect_film": "O at 2.07, 2.07, 2.10, 2.11 and 2.16 Å; nearest metal In at 3.21 Å", "moved_from_there_Å": 0.1, "in_the_perfect_film_in_r²SCAN": {"C_Q_MHz": 302, "η": 0.35}, "C_Q_MHz": {"r²SCAN": 331, "LAK": 328, "HSE06": 349}, "η": {"r²SCAN": 0.12, "LAK": 0.12, "HSE06": 0.12}}], "other_atoms_within_4_Å": {"columns": "the atom (and its neighbours), its distance from the defect in Å, C_Q in MHz in the perfect film in r²SCAN, the same here in r²SCAN, LAK and HSE06, and η here in r²SCAN", "rows": ["In 2 (4 O and 1 H, was 5 O) 1.99 199 -119 -117 -126 0.74", "In 14 (6 O) 2.09 -208 161 157 171 0.66", "O 137 (In4) 2.63 3.19 -3.31 -3.18 -3.42 0.17", "O 116 (In3Ga) 2.70 1.97 2.38 2.21 2.51 0.59", "O 112 (In2GaZn) 2.83 2.94 2.50 2.35 2.57 0.37", "O 155 (In2Ga2) 2.84 4.43 4.29 4.11 4.38 0.58", "O 111 (In3Ga) 2.86 -3.19 -2.99 -2.88 -3.07 0.39", "O 90 (In4) 2.91 1.65 -1.46 -1.41 -1.49 0.57", "O 82 (In3Ga) 3.09 2.71 -1.94 -1.78 -2.09 0.85", "Ga 53 (4 O) 3.17 -20.5 -18.3 -18.5 -19.1 0.34", "Ga 52 (5 O) 3.28 14.6 16.2 16.2 16.7 0.87", "O 100 (In2Ga) 3.51 4.17 4.28 3.94 4.52 0.70", "O 123 (In2GaZn) 3.55 2.59 2.67 2.48 2.86 0.41", "Ga 45 (5 O) 3.61 -16.3 -13.9 -13.9 -14.5 0.71", "In 37 (6 O) 3.72 207 215 215 226 0.70", "O 145 (In2GaZn) 3.79 2.56 -2.43 -2.27 -2.57 0.55", "In 11 (6 O) 3.82 -128 161 160 -170 0.98", "O 88 (In2GaZn) 3.83 2.93 2.59 2.43 2.72 0.60", "O 92 (In2Ga) 3.84 5.46 5.12 4.81 5.35 0.42", "O 166 (InGaZn) 3.91 4.04 4.03 3.77 4.19 0.56", "O 136 (In2GaZn) 3.94 -2.29 -2.65 -2.53 -2.77 0.71", "In 28 (6 O) 3.99 -302 -209 -206 -221 0.85"]}, "run_times": ["r²SCAN ground state, with core levels and field gradients, in VASP, 2 runs (168 atoms): 438 to 664 s each on 16 vCPUs (AMD EPYC).", "LAK ground state, with core levels and field gradients, in VASP (168 atoms): 901 s on 16 vCPUs (AMD EPYC).", "HSE06 ground state, with core levels and field gradients, in VASP (168 atoms): 3,631 s on 16 vCPUs (AMD EPYC)."]}